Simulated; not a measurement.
{"formula": "AgTi2(PO4)3", "space_group": "R-3c", "property": "infrared spectrum", "method": {"name": "r²SCAN, from the harmonic vibrations at Γ and the Born charges", "program": "dft", "known_error": "In our tests of r²SCAN on 200 measured infrared and Raman lines of 41 crystals, half of the frequencies were within 1.6% and nine in ten within 7%, soft ones worst, but no intensity was compared with a measurement."}, "notes": ["By symmetry, the optical modes are 8A1g + 17Eg, seen in Raman spectra alone; 9A2u + 18Eu, seen in infrared spectra alone; and 9A1u + 9A2g, seen in neither.", "Only a few kinds of bond are examined in naming a mode's motion, so it may also stretch others.", "The lines are at their harmonic, transverse frequencies. Stability away from Γ wasn't calculated. Intensities are areas, averaged over directions and for a mole of the formula as it's written. A relative one has the largest as 100, and is null where symmetry forbids the line. Brackets give the direction of the field that is absorbed. Only the main shares of the kinetic energy are given.", "The remaining notes are on the crystal's structure and ground state.", "r²SCAN puts Cu's and Ag's filled d levels too high, so such a compound's gap is typically 0.8 to 1.5 eV too narrow, and can close."], "structure": {"cell": {"a": 8.536, "c": 22.074}, "sites": [["Ag", "6b", 0, 0, 0], ["Ti", "12c", 0, 0, 0.1455], ["P", "18e", 0.2859, 0, 0.25], ["O", "36f", 0.0269, 0.1981, 0.1935], ["O", "36f", 0.0285, 0.1935, 0.9098]], "relaxed_in": "r²SCAN", "starting_structure": "a calculated one from the Materials Cloud three-dimensional crystals database, as copied in the data set Massive Atomic Diversity"}, "values": {"infrared_active_lines": 27, "strongest_line_cm-1": 984, "its_intensity_km_per_mol": 9571, "total_intensity_km_per_mol": 29437, "highest_polar_longitudinal_frequency_cm-1": 1242, "lines": [{"frequency_cm-1": 29, "symmetry": "Eu (⊥ c)", "relative_intensity": 0, "raman_active": false, "kinetic_energy": "Ag 98%"}, {"frequency_cm-1": 36, "symmetry": "Eu (⊥ c)", "relative_intensity": 0, "raman_active": false, "kinetic_energy": "Ag 79%"}, {"frequency_cm-1": 38, "symmetry": "A2g", "relative_intensity": null, "raman_active": false, "kinetic_energy": "O 99%", "motion": "turns PO₄ groups"}, {"frequency_cm-1": 49, "symmetry": "Eg", "relative_intensity": null, "raman_active": true, "kinetic_energy": "O 93%", "motion": "turns PO₄ groups"}, {"frequency_cm-1": 105, "symmetry": "Eu (⊥ c)", "relative_intensity": 0, "raman_active": false, "kinetic_energy": "O 88%", "motion": "turns PO₄ groups"}, {"frequency_cm-1": 106, "symmetry": "A1u", "relative_intensity": null, "raman_active": false, "kinetic_energy": "Ag 87%"}, {"frequency_cm-1": 130, "symmetry": "A2u (∥ c)", "relative_intensity": 0, "raman_active": false, "kinetic_energy": "Ag 59%, O 25%"}, {"frequency_cm-1": 141, "symmetry": "Eg", "relative_intensity": null, "raman_active": true, "kinetic_energy": "O 82%", "motion": "shifts PO₄ groups"}, {"frequency_cm-1": 145, "symmetry": "A2u (∥ c)", "relative_intensity": 0, "raman_active": false, "kinetic_energy": "O 87%", "motion": "turns PO₄ groups"}, {"frequency_cm-1": 148, "symmetry": "Eg", "relative_intensity": null, "raman_active": true, "kinetic_energy": "O 70%, Ti 15%"}, {"frequency_cm-1": 159, "symmetry": "A1g", "relative_intensity": null, "raman_active": true, "kinetic_energy": "O 80%, Ti 19%", "motion": "turns PO₄ groups"}, {"frequency_cm-1": 171, "symmetry": "A2g", "relative_intensity": null, "raman_active": false, "kinetic_energy": "O 40%, Ti 30%, P 30%", "motion": "shifts PO₄ groups"}, {"frequency_cm-1": 178, "symmetry": "A2u (∥ c)", "relative_intensity": 0, "raman_active": false, "kinetic_energy": "O 72%, P 18%", "motion": "shifts PO₄ groups"}, {"frequency_cm-1": 180, "symmetry": "Eu (⊥ c)", "relative_intensity": 2, "raman_active": false, "kinetic_energy": "O 48%, Ti 36%, P 16%"}, {"frequency_cm-1": 184, "symmetry": "A1g", "relative_intensity": null, "raman_active": true, "kinetic_energy": "O 45%, Ti 28%, P 26%"}, {"frequency_cm-1": 190, "symmetry": "Eg", "relative_intensity": null, "raman_active": true, "kinetic_energy": "Ti 46%, O 29%, P 25%"}, {"frequency_cm-1": 193, "symmetry": "A1u", "relative_intensity": null, "raman_active": false, "kinetic_energy": "O 86%", "motion": "turns PO₄ groups"}, {"frequency_cm-1": 212, "symmetry": "Eg", "relative_intensity": null, "raman_active": true, "kinetic_energy": "O 90%", "motion": "turns PO₄ groups"}, {"frequency_cm-1": 216, "symmetry": "A2g", "relative_intensity": null, "raman_active": false, "kinetic_energy": "O 79%"}, {"frequency_cm-1": 229, "symmetry": "Eu (⊥ c)", "relative_intensity": 0, "raman_active": false, "kinetic_energy": "O 86%", "motion": "turns PO₄ groups"}, {"frequency_cm-1": 270, "symmetry": "Eg", "relative_intensity": null, "raman_active": true, "kinetic_energy": "O 83%"}, {"frequency_cm-1": 273, "symmetry": "Eu (⊥ c)", "relative_intensity": 4, "raman_active": false, "kinetic_energy": "O 86%"}, {"frequency_cm-1": 277, "symmetry": "A1u", "relative_intensity": null, "raman_active": false, "kinetic_energy": "O 78%"}, {"frequency_cm-1": 280, "symmetry": "Eu (⊥ c)", "relative_intensity": 4, "raman_active": false, "kinetic_energy": "O 88%", "motion": "turns PO₄ groups"}, {"frequency_cm-1": 286, "symmetry": "A2u (∥ c)", "relative_intensity": 20, "raman_active": false, "kinetic_energy": "O 52%, Ti 47%"}, {"frequency_cm-1": 289, "symmetry": "A2g", "relative_intensity": null, "raman_active": false, "kinetic_energy": "O 51%, Ti 48%"}, {"frequency_cm-1": 296, "symmetry": "Eu (⊥ c)", "relative_intensity": 6, "raman_active": false, "kinetic_energy": "O 59%, Ti 40%"}, {"frequency_cm-1": 302, "symmetry": "A1g", "relative_intensity": null, "raman_active": true, "kinetic_energy": "O 67%, Ti 33%"}, {"frequency_cm-1": 311, "symmetry": "A2u (∥ c)", "relative_intensity": 21, "raman_active": false, "kinetic_energy": "O 88%", "motion": "turns PO₄ groups"}, {"frequency_cm-1": 328, "symmetry": "Eg", "relative_intensity": null, "raman_active": true, "kinetic_energy": "O 71%, Ti 23%"}, {"frequency_cm-1": 329, "symmetry": "Eu (⊥ c)", "relative_intensity": 53, "raman_active": false, "kinetic_energy": "Ti 50%, O 47%"}, {"frequency_cm-1": 342, "symmetry": "Eg", "relative_intensity": null, "raman_active": true, "kinetic_energy": "O 51%, Ti 44%"}, {"frequency_cm-1": 352, "symmetry": "A1u", "relative_intensity": null, "raman_active": false, "kinetic_energy": "O 51%, Ti 46%"}, {"frequency_cm-1": 365, "symmetry": "Eu (⊥ c)", "relative_intensity": 0, "raman_active": false, "kinetic_energy": "O 98%", "motion": "bends PO₄ groups"}, {"frequency_cm-1": 377, "symmetry": "A2g", "relative_intensity": null, "raman_active": false, "kinetic_energy": "O 81%, P 19%", "motion": "shifts PO₄ groups"}, {"frequency_cm-1": 415, "symmetry": "Eu (⊥ c)", "relative_intensity": 2, "raman_active": false, "kinetic_energy": "O 93%", "motion": "bends PO₄ groups"}, {"frequency_cm-1": 423, "symmetry": "Eg", "relative_intensity": null, "raman_active": true, "kinetic_energy": "O 77%, Ti 21%", "motion": "bends PO₄ groups"}, {"frequency_cm-1": 432, "symmetry": "A1g", "relative_intensity": null, "raman_active": true, "kinetic_energy": "O 93%", "motion": "bends PO₄ groups"}, {"frequency_cm-1": 434, "symmetry": "A1g", "relative_intensity": null, "raman_active": true, "kinetic_energy": "O 99%", "motion": "bends PO₄ groups"}, {"frequency_cm-1": 439, "symmetry": "A1u", "relative_intensity": null, "raman_active": false, "kinetic_energy": "O 93%", "motion": "bends PO₄ groups"}, {"frequency_cm-1": 440, "symmetry": "Eg", "relative_intensity": null, "raman_active": true, "kinetic_energy": "O 93%", "motion": "bends PO₄ groups"}, {"frequency_cm-1": 463, "symmetry": "A1u", "relative_intensity": null, "raman_active": false, "kinetic_energy": "O 61%, Ti 39%"}, {"frequency_cm-1": 534, "symmetry": "Eg", "relative_intensity": null, "raman_active": true, "kinetic_energy": "O 57%, P 43%", "motion": "bends PO₄ groups"}, {"frequency_cm-1": 534, "symmetry": "Eu (⊥ c)", "relative_intensity": 0, "raman_active": false, "kinetic_energy": "O 57%, P 42%", "motion": "bends PO₄ groups"}, {"frequency_cm-1": 548, "symmetry": "A2g", "relative_intensity": null, "raman_active": false, "kinetic_energy": "O 58%, P 41%", "motion": "bends PO₄ groups"}, {"frequency_cm-1": 553, "symmetry": "A2u (∥ c)", "relative_intensity": 2, "raman_active": false, "kinetic_energy": "O 49%, P 38%", "motion": "bends PO₄ groups"}, {"frequency_cm-1": 562, "symmetry": "A1u", "relative_intensity": null, "raman_active": false, "kinetic_energy": "O 57%, P 41%", "motion": "bends PO₄ groups"}, {"frequency_cm-1": 564, "symmetry": "Eu (⊥ c)", "relative_intensity": 0, "raman_active": false, "kinetic_energy": "O 52%, P 36%", "motion": "bends PO₄ groups"}, {"frequency_cm-1": 586, "symmetry": "Eg", "relative_intensity": null, "raman_active": true, "kinetic_energy": "O 61%, P 26%", "motion": "bends PO₄ groups"}, {"frequency_cm-1": 592, "symmetry": "A1g", "relative_intensity": null, "raman_active": true, "kinetic_energy": "O 56%, P 28%, Ti 16%", "motion": "bends PO₄ groups"}, {"frequency_cm-1": 625, "symmetry": "A2u (∥ c)", "relative_intensity": 2, "raman_active": false, "kinetic_energy": "O 56%, P 41%", "motion": "bends PO₄ groups"}, {"frequency_cm-1": 629, "symmetry": "Eg", "relative_intensity": null, "raman_active": true, "kinetic_energy": "O 61%, P 32%", "motion": "bends PO₄ groups"}, {"frequency_cm-1": 652, "symmetry": "Eu (⊥ c)", "relative_intensity": 0, "raman_active": false, "kinetic_energy": "O 64%, P 26%", "motion": "bends PO₄ groups"}, {"frequency_cm-1": 672, "symmetry": "A2g", "relative_intensity": null, "raman_active": false, "kinetic_energy": "O 65%, P 24%", "motion": "bends PO₄ groups"}, {"frequency_cm-1": 984, "symmetry": "Eu (⊥ c)", "relative_intensity": 100, "raman_active": false, "kinetic_energy": "O 59%, P 40%", "motion": "stretches P–O antisymmetrically"}, {"frequency_cm-1": 985, "symmetry": "Eg", "relative_intensity": null, "raman_active": true, "kinetic_energy": "O 64%, P 36%", "motion": "stretches P–O antisymmetrically"}, {"frequency_cm-1": 988, "symmetry": "Eg", "relative_intensity": null, "raman_active": true, "kinetic_energy": "O 57%, P 42%", "motion": "stretches P–O antisymmetrically"}, {"frequency_cm-1": 988, "symmetry": "Eu (⊥ c)", "relative_intensity": 3, "raman_active": false, "kinetic_energy": "O 65%, P 35%", "motion": "stretches P–O antisymmetrically"}, {"frequency_cm-1": 995, "symmetry": "Eg", "relative_intensity": null, "raman_active": true, "kinetic_energy": "O 64%, P 35%", "motion": "stretches P–O antisymmetrically"}, {"frequency_cm-1": 1001, "symmetry": "A2u (∥ c)", "relative_intensity": 46, "raman_active": false, "kinetic_energy": "O 61%, P 38%", "motion": "stretches P–O antisymmetrically"}, {"frequency_cm-1": 1002, "symmetry": "Eu (⊥ c)", "relative_intensity": 29, "raman_active": false, "kinetic_energy": "O 61%, P 38%", "motion": "stretches P–O antisymmetrically"}, {"frequency_cm-1": 1006, "symmetry": "A1g", "relative_intensity": null, "raman_active": true, "kinetic_energy": "O 60%, P 39%", "motion": "stretches P–O antisymmetrically"}, {"frequency_cm-1": 1021, "symmetry": "A2g", "relative_intensity": null, "raman_active": false, "kinetic_energy": "O 60%, P 39%", "motion": "stretches P–O antisymmetrically"}, {"frequency_cm-1": 1055, "symmetry": "Eu (⊥ c)", "relative_intensity": 0, "raman_active": false, "kinetic_energy": "O 98%", "motion": "stretches P–O symmetrically"}, {"frequency_cm-1": 1062, "symmetry": "Eg", "relative_intensity": null, "raman_active": true, "kinetic_energy": "O 96%", "motion": "stretches P–O symmetrically"}, {"frequency_cm-1": 1067, "symmetry": "A1u", "relative_intensity": null, "raman_active": false, "kinetic_energy": "O 97%", "motion": "stretches P–O symmetrically"}, {"frequency_cm-1": 1088, "symmetry": "A1g", "relative_intensity": null, "raman_active": true, "kinetic_energy": "O 100%", "motion": "stretches P–O symmetrically"}, {"frequency_cm-1": 1199, "symmetry": "A2u (∥ c)", "relative_intensity": 8, "raman_active": false, "kinetic_energy": "O 69%, P 31%", "motion": "stretches P–O antisymmetrically"}, {"frequency_cm-1": 1204, "symmetry": "A1u", "relative_intensity": null, "raman_active": false, "kinetic_energy": "O 67%, P 33%", "motion": "stretches P–O antisymmetrically"}, {"frequency_cm-1": 1214, "symmetry": "A2g", "relative_intensity": null, "raman_active": false, "kinetic_energy": "O 67%, P 33%", "motion": "stretches P–O antisymmetrically"}]}, "ground_state": {"method": "r²SCAN", "program": "dft", "energy_above_hull_meV_per_atom": 0, "magnetic_order": "none"}, "notes_on_the_results": {"notes": ["The Born charges, as means over directions and each element's atoms, are 1.37 for Ag, 6.18 for Ti, 4.90 for P and −2.37 for O. A line's dipole needn't follow from the mean Born charges, since their principal values run from 1.17 to 1.77 for Ag and from −4.60 to −1.13 for O."]}, "run_times": {"this_property": ["r²SCAN DFPT Γ-point phonons, permittivity and Born charges with their ground state (36 atoms, 50 k-points, further k-points of its own for the field's response): 2.8 min on 16 vCPUs (AMD EPYC)."]}}